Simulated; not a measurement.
{"film": "amorphous In–Ga oxide (In:Ga = 1:2)", "defect": "one added H", "method": "Plane-wave PAW DFT in VASP 6.6.1, with the potentials In_d, Ga_d_GW, Zn, O and H, at 450 eV, in a periodic amorphous cell of about 72 metal atoms, made self-consistent at the one k-point (¼, ¼, ¼). Each run begins with a rough one in PBEsol, which in a charged cell gives a BRMIX warning, as it starts from neutral atoms. Every run is a single point at a structure that r²SCAN relaxed in our DFT code, in a cell that a learned potential had quenched. A defect's structure is a minimum from a search about one site. It needn't be the lowest there, nor its charge the stable one. The cell has one defect for about 100 O, and a uniform background cancels any charge. Its O are matched to the perfect film's by the least movement, which also names any vacant site, and a distance from the defect is from the nearest of that site and its H. r²SCAN and LAK are meta-GGAs, and HSE06 is a screened hybrid. A shift is a core electron's binding energy, as XPS sees it, less its element's mean in the perfect cell. An initial-state shift has no hole, and is that of the depth of r²SCAN's 1s level, for the metals too. A shift with the hole comes from the cost in total energy of taking an electron from one atom's O 1s, In 3d, Ga 2p or Zn 2p shell and out of the cell, while the valence electrons relax, without spin, and the atoms and the other core electrons are held. That cost less the 1s level's depth is set against its mean over eight O, or two atoms of that metal, drawn at random from the perfect cell, and the difference is added to the initial-state shift. A defect's cell is aligned with the perfect one on the levels of the half of the atoms that lie furthest from the defect. The atoms described are any hydroxyl's O, the nearest metal to any H on metal and, where electrons are trapped, the nearby metal or pair of metals whose spheres gain most s electrons in r²SCAN. Beside an H, those must also match the metals that hold the electrons in our DFT code. If that leaves no O or no metal, the most changed one is added, which is that within 4 Å whose 1s level the defect moves most, up or down. In, Ga and Zn count as bonded to O within 2.65, 2.35 and 2.5 Å, and to H within 2.45, 2.2 and 2.25, and H to O within 1.3.", "film's_making": "The film is modelled by 8 cubic, periodic and stoichiometric cells of 180 atoms, with no surface and no hydrogen of their own. A learned potential cooled each from a melt, at 10 K/ps from 1,900 to 700 K, at no pressure. r²SCAN relaxed the cells to zero pressure, though a cube keeps a shear stress of about 1 GPa, and aged them: it put a vacancy (neutral, and +2) or a proton at each O, or a hydride beside each metal atom, relaxed, undid that and relaxed again, and kept any form that was over 0.04 eV lower with no O–O or metal–metal bond. A wider search can still find lower ones. A sputtered or ALD film isn't made so, and its structure may differ.", "known_errors": "An initial-state shift can have the wrong sign beside a defect: in our first 450 or so defects, r²SCAN's hole added 0.4 to 1.0 eV at a hydroxyl, and took 0.3 to 1.0 eV from a metal with trapped electrons, 0.2 ± 0.1 from a hydride's metal and 0.1 ± 0.2 from an O beside a vacancy. Beside a charged defect that was alone, with no free carriers, the shifts would be roughly 0.2 eV higher for each positive charge and lower for each negative one, which can be 100% of them, and that isn't added. The few drawn atoms leave the zero of the shifts with a hole unsure by about 0.04 eV, or 8% of a shift of 0.5 eV. In five defects' cells, a cutoff of 600 eV or four k-points moved r²SCAN's shifts by at most 0.01 eV, or 2% of their mean size. Between gases, such shifts were within about 5% of those of PySCF with all electrons, though each metal had only two or three gases. No larger cell was tried, and no second code has repeated a film.", "lab_check": "Against hydroxyls' measured O 1s shifts in eight crystalline hydroxides and oxyhydroxides, r²SCAN's were 14% (0.16 eV) off on average, mostly too small, which passes our bar of 25%. LAK's and HSE06's were 12% off. In amorphous InGaZnO₄, ZnGa₂O₄ and ZnAl₂O₄, seven separations of O 1s from a metal's line, less the same in that metal's own oxide, were 92% (0.23 eV) off in r²SCAN, which misses that bar, though the sources themselves scatter by 0.1 to 0.3 eV. The shifts of metal–metal bonds in GaSe and InSe had the right sign and were 33% too small, but are too few for a test. No shift at a vacancy or a hydride was checked.", "series": "XPS shifts: added H atoms in amorphous In–Ga oxide (In:Ga = 1:2)", "cell": {"name": "cell 7, site 131", "atoms_with_no_defect": "In24 Ga48 O108", "side_Å": 13.11, "film's_density_g/cm³": 5.82}, "charge": "−1", "hydrogen_is": "H on metal", "atoms_within_4_Å_of_the_defect_or_described_below,_by_their_numbers_in_this_cell,_xyz_in_Å": "H 180: 0.00 0.00 0.00; Ga 60: -0.64 0.27 1.60; In 21: -1.58 -0.45 -1.05; O 93: 1.16 -0.21 2.01; O 167: -2.17 0.84 0.62; In 1: 2.42 -0.06 0.36; O 78: 1.72 -1.72 -0.87; O 141: -0.75 1.41 -2.18; O 127: 2.05 1.37 -1.18; O 104: -1.52 -2.42 -0.19; Ga 43: 0.61 2.46 -1.49; O 129: -1.54 -1.24 2.29; O 97: -0.83 -1.42 -2.74; O 131: -0.39 3.20 -0.17; Ga 63: -2.14 2.59 0.18; Ga 67: 0.97 -2.02 -2.57; O 169: -0.81 1.40 3.03; Ga 36: -1.12 -2.93 1.56; O 165: 1.85 2.87 1.54; Ga 33: 1.30 -1.62 3.18; Ga 49: 2.69 0.55 -2.76; O 152: 1.43 -0.48 -3.60; O 158: -3.69 -0.40 -1.38", "about_this_form": ["This form came from a search for H on metal, which usually isn't the lowest at this charge: in r²SCAN a hydroxyl beside a metal–metal bond is often lower."], "atoms": [{"line": "O 1s of atom 167", "is": "the most changed O within 4 Å", "neighbours_(and_how_many_O_each_metal_has)": "Ga at 1.80 Å (4 O), Ga at 1.90 Å (4 O), In at 2.20 Å (5 O)", "from_the_defect_Å": 2.41, "in_the_perfect_film": "Ga at 1.79 Å (4 O), Ga at 1.83 Å (4 O), In at 2.08 Å (5 O)", "moved_from_there_Å": 0.67, "initial-state_shift_in_r²SCAN_eV": -0.42, "of_which_the_change_from_the_perfect_film_eV": -0.97, "shift_with_the_hole_eV": {"r²SCAN": -0.56, "LAK": -0.56, "HSE06": -0.58}}, {"line": "Ga 2p of atom 60", "is": "the nearest metal to an H on metal", "neighbours": "O at 1.83, 1.89, 1.90 and 1.91 Å; H at 1.74 Å; nearest metal In at 2.90 Å", "from_the_defect_Å": 1.74, "in_the_perfect_film": "O at 1.78, 1.79, 1.82 and 1.84 Å; nearest metal Ga at 2.99 Å", "moved_from_there_Å": 0.22, "initial-state_shift_in_r²SCAN_eV": -0.3, "of_which_the_change_from_the_perfect_film_eV": -0.18, "shift_with_the_hole_eV": {"r²SCAN": -0.46, "LAK": -0.44, "HSE06": -0.46}}], "other_atoms_within_4_Å": {"columns": "the atom (and its neighbours), its distance from the defect in Å, its initial-state shift in r²SCAN, and the change in that from the perfect film, in eV", "rows": ["In 21 (5 O and 1 H, was 5 O) 1.95 -0.26 -0.39", "O 93 (InGa2) 2.33 -0.13 -0.60", "In 1 (5 O and 1 H, was 5 O) 2.45 0.48 -0.07", "O 78 (InGa2) 2.59 -0.26 -0.09", "O 141 (In3Ga) 2.70 -0.21 -0.05", "O 127 (InGa2) 2.74 0.48 -0.05", "O 104 (In2Ga) 2.86 -0.41 -0.27", "Ga 43 (4 O) 2.94 -0.14 -0.02", "O 129 (Ga3) 3.02 -0.09 -0.28", "O 97 (In2Ga) 3.20 -0.80 -0.32", "O 131 (InGa2) 3.23 -0.03 -0.04", "Ga 63 (4 O) 3.36 -0.02 -0.32", "Ga 67 (5 O) 3.41 -0.38 -0.05", "O 169 (InGa2) 3.44 -0.45 -0.24", "Ga 36 (5 O) 3.50 -0.14 -0.15", "O 165 (InGa2) 3.74 -0.26 -0.13", "Ga 33 (4 O) 3.80 0.08 -0.21", "Ga 49 (4 O) 3.89 -0.41 -0.06", "O 152 (InGa2) 3.90 -0.46 -0.06", "O 158 (InGa2) 3.96 0.04 -0.14"]}, "initial-state_shifts_in_r²SCAN_of_the_cell's_108_O": {"mean_change_from_the_perfect_film_of_the_13_within_4_Å_eV": -0.25, "greatest_eV": {"here": 1.09, "at_the_same_sites_in_the_perfect_film": 1.1}, "number_over_+0.8_eV": {"here": 2, "at_the_same_sites_in_the_perfect_film": 2}}, "rough_addition_to_the_shifts_beside_the_defect_if_it_were_alone,_with_no_background_or_free_carriers,_as_a_point_charge_in_the_film's_calculated_static_permittivity_eV": -0.2, "mean_seconds_for_one_hole_on_16_vCPUs,_with_the_last_two_starting_from_r²SCAN's_orbitals": {"the start in PBEsol": 300, "r²SCAN": 454, "LAK": 549, "HSE06": 2993}, "run_times": ["r²SCAN ground state, with core levels and field gradients, in VASP, 2 runs (180 to 181 atoms): 566 to 604 s each on 16 vCPUs (AMD EPYC, Intel Xeon).", "single points with a core hole in r²SCAN, then LAK, then HSE06, in VASP, 2 runs (181 atoms): 3,753 to 4,841 s each on 16 vCPUs (AMD EPYC, Intel Xeon).", "LAK ground state, with core levels and field gradients, in VASP (181 atoms): 628 s on 16 vCPUs (AMD EPYC).", "HSE06 ground state, with core levels and field gradients, in VASP (181 atoms): 3,502 s on 16 vCPUs (AMD EPYC)."]}